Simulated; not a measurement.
{"formula": "CaAgCl4", "space_group": "I4_1md", "property": "magnetic ground state among collinear orders", "method": {"name": "r²SCAN+rVV10", "program": "dft", "known_error": "On insulators without a U in our tests, it told rightly whether a magnet has a net moment or is an antiferromagnet in 124 of 135, missed measured ordered moments by 0.4 μB on average, and gave an order to 9 of 22 that really have none. Its competing phases and elements may have used any of our builds. Put on one zero, their energies agreed within 0.13 meV per atom in nine of ten, but about one magnetic run in fifty ended in another state."}, "notes": ["The moments are spins alone, and a site's is that within a sphere whose radius is about 0.4 of its atom's shortest bond.", "A label such as Cl1 counts that element's sites, in the structure's order.", "Without a U, the gap in r²SCAN+rVV10 of a compound with moments on an open d shell can be several times too narrow."], "caution": "Some of these results are doubtful; see the notes after them.", "values": {"magnetic_order": "ferromagnetic", "kind_of_order_is_decided_in_this_method": true, "net_moment_μB_per_formula_unit": 1.0, "magnetisation_T": 0.074, "site_moments_μB": {"Ag": 0.4, "Cl1": 0.09, "Cl2": 0.17}, "list_of_orders": [{"order": "parallel spins", "energy_meV_per_magnetic_atom": 0}, {"order": "spins opposed in 1/4 of the Ag–Ag pairs at 4.90 Å and half at 7.46 Å", "energy_meV_per_magnetic_atom": 3.8}, {"order": "spins opposed in half of the Ag–Ag pairs at 4.90 Å and half at 7.46 Å", "energy_meV_per_magnetic_atom": 9.1}, {"order": "spins opposed in half of the Ag–Ag pairs at 4.90 Å and all at 7.46 Å", "energy_meV_per_magnetic_atom": 14.6}, {"order": "spins opposed in all of the Ag–Ag pairs at 4.90 Å and none at 7.46 Å", "energy_meV_per_magnetic_atom": 27}]}, "structure": {"cell": {"a": 8.996, "c": 7.779}, "sites": [["Ag", "4a", 0, 0, 0], ["Ca", "4a", 0, 0, 0.4982], ["Cl", "8b", 0, 0.3039, 0.4847], ["Cl", "8b", 0, 0.3112, 0.0211]], "relaxed_in": "r²SCAN+rVV10", "starting_structure": "a calculated one from the Alexandria database"}, "ground_state": {"method": "r²SCAN+rVV10", "program": "dft", "energy_above_hull_meV_per_atom": 43}, "notes_on_the_results": {"notes": ["By their coarse meshes of k-points, the list's energies can be several meV off.", "This is the lowest state found from seven collinear starts. The list's distances and energies, per Ag, are from rougher runs with fewer k-points, on the structure relaxed from parallel spins. With the full k-points, and relaxed only where that promised a gain, the best other state lies 3.8 meV per Ag higher. The list leaves out further states, from +17.3 up."]}}